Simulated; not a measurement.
{"formula": "Fe3Se8", "space_group": "R-3", "property": "plasma frequency and Fermi velocity", "method": {"name": "r²SCAN", "program": "The DFT code and BoltzTraP2 26.3.1", "known_error": "In our tests on 28 metals, its plasma frequencies missed the measured ones by 13% in the median and were mostly too high, most of all in the magnets Fe and FeSn, at 1.7 and 2.6 times the measured."}, "notes": ["BoltzTraP2 interpolated the bands from 1211 irreducible k-points. The sums over the Fermi surface are at 300 K, without spin–orbit coupling, averaged over magnetic domains. The plasma frequency is Drude's, unscreened. All electrons are taken to have one mean free path λ, which isn't calculated. Correlations that make electrons heavier are left out.", "These are the figures of the magnetic order that is given, and can change much with that order.", "The remaining notes are on the crystal's structure and ground state.", "Without a U, r²SCAN can turn an insulating sulfide or selenide with moments into a metal, as r²SCAN did GaV₄S₈ in our tests, though most such metals had no gap in HSE06 either.", "r²SCAN can give a metal moments that are too large, or that the real one lacks, and can choose the wrong order."], "caution": "The crystal's structure or ground state is in some doubt; see the notes after the results.", "structure": {"cell": {"a": 8.701, "c": 10.538}, "sites": [["Fe", "9d", 0.5, 0, 0.5], ["Se", "6c", 0, 0, 0.1152], ["Se", "18f", 0.0179, 0.265, 0.3684]], "relaxed_in": "r²SCAN", "starting_structure": "a calculated one from the Alexandria database"}, "values": {"plasma_frequency_eV": 1.92, "rms_fermi_velocity_1e5_m_per_s": 2.93, "resistivity_times_mean_free_path_1e-16_ohm_m2": 42.4, "lowest_plasma_frequency_eV": 1.9, "highest_plasma_frequency_eV": 1.94, "resistivity_times_mean_free_path_along_best_axis_1e-16_ohm_m2": 41.4, "resistivity_times_mean_free_path_along_worst_axis_1e-16_ohm_m2": 44.5, "spin_polarisation_of_current_percent": 28}, "ground_state": {"method": "r²SCAN", "program": "dft", "energy_above_hull_meV_per_atom": 66, "magnetic_order": "ferrimagnetic", "kind_of_order_is_decided_in_this_method": false}, "notes_on_the_results": {"notes": ["The plasma frequency is 1.94 eV in the ab plane and 1.90 along c, with a root mean square of 1.92.", "The resistivity times λ is 41.4 × 10⁻¹⁶ Ω m² in the ab plane and 44.5 along c, with a harmonic mean of 42.4.", "The mean plasma frequency is 1.54 eV for the majority spin and 1.15 eV for the minority spin, which add in squares. In these sums the two spins have 0.22 and 0.13 states per eV and atom, with root-mean-square velocities of 2.95 and 2.89 × 10⁵ m/s. With one relaxation time, the current's spin polarisation is 28%, in favour of the majority spin.", "The remaining notes are on the crystal's structure and ground state.", "The magnetic order is undecided, since the lowest states are too close to rank with confidence.", "In its magnetic order, a distortion strains the crystal by up to 0.3% and shifts atoms by up to 0.04 Å, which is averaged out in the structure that is given."]}, "run_times": {"this_property": ["r²SCAN single point with band energies, 6 runs (11 atoms, 384 k-points, spin-polarised): from 76 s (bands at 162 k-points) to 91 s (bands at 320 k-points) on 16 vCPUs (AMD EPYC), summing to 8.3 min.", "BoltzTraP2, band interpolation and Boltzmann transport, 3 runs (11 atoms, 11 bands): from 4 s (162 irreducible k-points) to 9 s (1,211 irreducible k-points) on 4 vCPUs (AMD EPYC), summing to 17 s.", "Together these used 2.2 vCPU-hours."]}}